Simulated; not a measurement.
{"formula": "W", "space_group": "Im-3m", "property": "barrier to an atom's migration", "of": {"atom": "W", "mechanism": "interstitial", "path": "the easiest that leads in all three directions"}, "method": {"name": "r²SCAN in a supercell, on paths from nudged elastic bands in the learned potential PET-MAD", "program": "The DFT code, with UPET 0.3.1 and ASE 3.30 for the paths"}, "notes": ["The barrier is the least energy, above the lowest form of one isolated interstitial, at which the hops that were found join into one network in three directions. The energy to make the interstitial, its binding to other defects, and zero-point motion are left out.", "The supercell has 54 atoms and repeats every 9.5 Å, with the crystal's lattice held. The interstitial is neutral, since the crystal is a metal.", "The potential's own values and the hops' lengths come from structures that the learned potential PET-MAD relaxed and DFT didn't. The potential was trained on r²SCAN.", "The atoms may move in turn, so at the saddle the one that moves farthest needn't be in the bottleneck.", "Fixed settings of the search for hops, unless a run says otherwise: BFGS relaxes the defect's forms to 0.015 eV/Å or for 150 steps, whichever comes first. A band starts with 5 to 9 images between its ends, and has springs of 1 eV/Å² and the improved tangent. FIRE moves it to 0.3 eV/Å or for 25 steps, and then, with its top image climbing and looser limits for the others, to 0.04 eV/Å or for 80 steps. A band that passes a resting place is split there. A top image that hasn't settled is then moved on its own, by BFGS. A hop is given up if its ends relax to other places, if over 0.12 eV/Å is left on its top image, or if an atom jumps over 2.2 Å between images. In a larger cell BFGS relaxes each form and saddle to 0.01 eV/Å or for 110 steps, with a saddle kept from moving along its band. Any band still running 120 minutes into the search is stopped, and so is any relaxation at 180 minutes.", "Fixed settings of DFT's correction of a hop: it takes up to 10 quasi-Newton steps, which start from the potential's force constants and move no atom over 0.2 Å. They end once the next is predicted to change the energy by under 0.02 eV, or 0.06 after the last that is allowed, and that change is added. A saddle whose first forces reach 0.15 eV/Å (rms) is also tested by a step off it.", "The values leave out spin–orbit coupling."], "caution": "Some of these results are doubtful; see the notes after them.", "values": {"barrier_in_all_three_directions_eV": 0.22, "hops_calculated_in_DFT": [{"between": "two like forms of the interstitial", "atoms_move_by_Å": [1.13, 1.12, 0.88], "saddle_above_the_lowest_form_eV": 0.12}, {"between": "two like forms of the interstitial", "only_turns_in_place": true, "atoms_move_by_Å": [1.19, 1.17], "saddle_above_the_lowest_form_eV": 0.22}], "neighbours_of_the_atom_that_moves_farthest": {"at_the_limiting_saddle": "5 W at 2.26 to 2.62 Å", "nearest_other_atom_there": "W at 2.73 Å"}, "by_the_learned_potential_alone": {"barrier_in_all_three_directions_without_size_correction_eV": 0.15, "energies_along_the_limiting_hop_without_size_correction_eV": [0.0, 0.09, 0.12, 0.08, 0.02, 0.1, 0.15, 0.08, 0.02], "limiting_hop_bows_by_Å": 0.2}}, "structure": {"cell": {"a": 3.169}, "sites": [["W", "2a", 0, 0, 0]], "relaxed_in": "r²SCAN", "starting_structure": "a measured one from the Crystallography Open Database"}, "ground_state": {"method": "r²SCAN", "program": "dft", "energy_above_hull_meV_per_atom": 0, "magnetic_order": "none"}, "notes_on_the_results": {"notes": ["As the potential relaxes it in this supercell, without DFT, the interstitial is a pair of W atoms 2.25 Å apart, in place of one on a site of W.", "The barrier isn't corrected for the strain between the defect and its periodic copies, which is often worth 0.1 eV. The potential's correction, from a cell of 216 atoms (16.5 Å), wasn't applied, since not every form and saddle could be followed into that cell.", "In the potential, and before any correction for the cell's size, the limiting hop has a resting place on the way, 0.14 eV below the saddle.", "On the potential's interstitial and saddle, r²SCAN found forces of 0.23 eV/Å (rms). Relaxing them in r²SCAN moved atoms by up to 0.05 Å. That took 1 step for the interstitial and 1 step for the saddle.", "The easiest path, which crosses the crystal along ⟨111⟩, or along a like direction in a separate row, takes 0.15 eV with a size correction, by a calculation that rests partly on structures which only the potential relaxed.", "In the supercell the potential has 0.10 eV for the saddle that limits its own easiest path, and on the same structures, with no atom moved, a second potential, PET-OMat, has 0.06 eV.", "The search follows a limited number of forms and hops, and can miss a lower path. Of 5 candidate hops, 2 were followed to a saddle."]}, "run_times": {"this_property": ["The learned potential PET-MAD, relaxations and nudged elastic bands for an interstitial's hops (55 atoms, at least 2 paths, minima and saddles relaxed again with 217 atoms): 2.8 min on 16 vCPUs (AMD EPYC).", "The learned potential PET-MAD, finite-difference Hessian to precondition DFT's steps, 3 runs (55 atoms): 49 to 58 s each on 4 vCPUs (AMD EPYC), summing to 2.7 min.", "r²SCAN single point, 8 runs (55 atoms, 54 k-points): 44 s to 5.1 min each on 16 vCPUs, summing to 18 min.", "Together these used 5.9 vCPU-hours."]}}